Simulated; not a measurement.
{"formula": "Cs6PbI8", "space_group": "R-3", "property": "Bader charges", "method": {"name": "r²SCAN+rVV10, with Bader's analysis of the density", "program": "our DFT code", "known_error": "In our tests on over 100 crystals, our DFT code's and VASP's mean charges of an element differed by 0.01 e in the median, and by about 0.3 e at most, in perchlorates, where our DFT code's match a calculation with all the electrons."}, "notes": ["Sites are numbered by element in the order of the structure's list, and are given only where an element's atoms differ by 0.05 e or more.", "A Bader charge is not an oxidation state: in a salt it's usually smaller, and in an alloy it also counts how the atoms share the space.", "Our own script averages the atoms' charges, and gives any maximum of the density on a bond between two like atoms of a non-metal or metalloid to those atoms.", "The values leave out spin–orbit coupling.", "The remaining notes are on the crystal's structure and ground state.", "Without spin–orbit coupling, the gap in r²SCAN+rVV10 of a halide of Tl or Pb is typically about 10% too narrow.", "With spin–orbit coupling a gap in r²SCAN+rVV10 is usually too narrow, so it needn't be nearer the real one than the gap without."], "structure": {"cell": {"a": 11.043, "c": 22.083}, "sites": [["Cs", "18f", 0.0164, 0.4059, 0.9201], ["Pb", "3a", 0, 0, 0], ["I", "6c", 0, 0, 0.3443], ["I", "18f", 0.0078, 0.2467, 0.0832]], "relaxed_in": "r²SCAN+rVV10", "starting_structure": "a calculated one from the Alexandria database"}, "values": {"mean_charges_e": {"Cs": 0.81, "Pb": 1.02, "I": -0.74}, "charges_of_unlike_sites_e": {"I1": -0.81, "I2": -0.72}, "mean_basin_volumes_Å3": {"Cs": 40.0, "Pb": 27.1, "I": 56.5}}, "ground_state": {"method": "r²SCAN+rVV10", "program": "our DFT code", "energy_above_hull_meV_per_atom": 35, "magnetic_order": "none"}, "notes_on_the_results": {"notes": ["The basins leave out 7% of the cell, where the density is under 0.001 electrons per bohr³."]}, "run_times": {"this_property": ["Our DFT code, r²SCAN+rVV10 single point with Bader charges (15 atoms, 4×4×4 k-mesh): 25 s on 16 vCPUs (Intel Xeon)."]}}